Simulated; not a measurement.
{"title": "The binding of Mn–Mn pairs in Al", "host": {"structure": "face-centred cubic", "space_group": "Fm-3m (225)", "sites_in_the_supercell": 108, "its_shortest_side_Å": 12.0}, "method": "Plane-wave PAW DFT in VASP 6.6.1, at 0 K and with no zero-point energy, in one periodic supercell of the ideal crystal. The learned potential PET-MAD proposed starts, and r²SCAN relaxed them. PBEsol and RPBE are single points on those structures, scaled to each one's own volume, and might themselves prefer others. r²SCAN is corrected to a denser k-mesh, on which the other two ran self-consistently. All three share r²SCAN's correction for elastic images. Relaxations were at a fixed lattice, at 420 eV on a 2×2×2 shifted mesh. The pairs' began shaken, and any symmetry that they nearly ended with was then made exact. The guests' values are from final single points at 500 eV, on a 4×4×4 shifted mesh in r²SCAN, with Gaussian smearing of 0.2 eV extrapolated to none. The denser mesh is 6×6×6 shifted, with r²SCAN's density held, so VASP warns of its stress and forces, which aren't used. The potential relaxed 15 placings of the pair, and r²SCAN 3 of those: the nearest few, and the potential's lowest. So a lower form, or a bound one further apart, can have been missed. Alone, Mn was relaxed with spin. The pairs were relaxed with spin, with their two moments both parallel and opposed. A run with spin began with a few cycles of PBEsol+U, which aren't meant to converge, so that its moments started full. No value has a U.", "definitions": "A binding energy is the total energy of the two lone guests' cells, less that of the pair's cell and the perfect one, so it's positive where they attract. It's corrected for each cell's elastic energy with its periodic images, by point dipoles in an anisotropic continuum, from r²SCAN's stresses and stiffness in all three methods. Each guest is on the site that r²SCAN found lowest for it alone, of those listed as tried, and may shift in a pair. Only the lowest place of each sort is given, and another, such as a second kind of void, can lie within 0.03 eV. The host lacks only the atoms that the guests replace. No further vacancy, antisite or third guest takes part, and nothing precipitates, though any of those may lie far lower. Spins are collinear, with no spin–orbit coupling. A relaxation volume is that by which the free crystal would swell, and a moment is that in the atom's own sphere. A guest's neighbours are the host's atoms up to 0.35 Å beyond its nearest. A lone guest's offset of under 0.1 Å from its site may only be left from a shaken start.", "lab_check": "Pairs of two substitutional guests narrowly missed one of our marks against measurements. For five first-neighbour pairs of In in Cu and Ag, measured by perturbed angular correlation (tabulated by Baumvol et al., Phys. Rev. B 22, 5115), r²SCAN's mean error is 0.032 eV, or 29% of their mean binding, where the mark was 30%. But its mean error in their differences is 78% of the mean difference, where the mark was 70%. The sign is right in those five, and in five of six others of In in Ag (measured by Sternik and Królas). The sixth, In–Mn, attracts in the lab, while r²SCAN finds next to no binding. No other host, and no non-metal guest, was checked.", "known_errors": "The cell's size is probably the largest error. Going from 108 to 256 atoms moved r²SCAN's binding energy of the closest pair by 0.004 eV (2%) for Al–Al in Cu and 0.005 (10%) for Cu–Cu in Al, but by 0.08 (48%) for Ti–O in Al, whose greatest fell by 0.06 (60%). So one of under about 0.1 eV may be the cell's, even where the methods agree. Relaxing at the coarser settings can leave 0.02 eV, which is 20% of a weak binding of 0.1 eV. In five cases, denser meshes moved r²SCAN's by up to 0.024 eV (at most 14% of a case's largest), and the other two methods', with the shared correction, by up to 0.04 (at most 42%). In two, a higher cutoff with harder datasets moved them by up to 0.008 eV (5%). Those tests moved a lone guest's relaxation volume by up to 1.3 Å³ (20%). A harder search with the same potential, from another seed, found no lower pair in 6 of 6 cases. All these tests were in Al or Cu, but for one of the self-consistent mesh in Mo. Halving the smearing moves a binding energy by 0.005 eV on average (5% of a weak one), and by up to 0.025. No second code has repeated these values.", "host's_volume_per_atom_Å³": {"r²SCAN": 15.85, "PBEsol": 16.19, "RPBE": 16.76}, "lone_guests_in_r²SCAN": {"Mn": {"site": "in place of Al", "neighbours_Å": "12 Al at 2.78", "off_its_site_Å": 0.0, "Bader_charge": -0.35, "moment_μB": 3.26, "relaxation_volume_Å³": -4.8, "principal_elastic_dipoles_eV": [-2.8, -2.8, -2.8]}}, "pairs": [{"distance_Å": 2.86, "binding_energy_eV": {"r²SCAN": -0.028, "PBEsol": -0.007, "RPBE": -0.013}, "of_which_the_corrections_eV": {"for_images": 0.004, "r²SCAN's_to_the_densest_mesh": 0.032}, "r²SCAN": {"their_sites'_distance_Å": 2.82, "shared_neighbours": 4, "host's_largest_move_Å": 0.1, "first Mn": {"neighbours_Å": "4 Al at 2.75, 1 Al at 2.76, 4 Al at 2.77, 2 Al at 2.79", "off_its_site_Å": 0.02, "Bader_charge": -0.34, "moment_μB": 3.26}, "second Mn": {"neighbours_Å": "4 Al at 2.75, 1 Al at 2.76, 4 Al at 2.77, 2 Al at 2.79", "off_its_site_Å": 0.02, "Bader_charge": -0.34, "moment_μB": 3.26}, "other_orders_of_the_moments": [{"moments_μB": [3.3, -3.3], "eV_above": 0.028}]}}, {"distance_Å": 3.96, "binding_energy_eV": {"r²SCAN": 0.022, "PBEsol": 0.024, "RPBE": 0.023}, "of_which_the_corrections_eV": {"for_images": 0.008, "r²SCAN's_to_the_densest_mesh": 0.043}, "r²SCAN": {"their_sites'_distance_Å": 3.99, "shared_neighbours": 4, "host's_largest_move_Å": 0.05, "first Mn": {"neighbours_Å": "4 Al at 2.77, 4 Al at 2.78, 4 Al at 2.79", "off_its_site_Å": 0.02, "Bader_charge": -0.36, "moment_μB": 3.29}, "second Mn": {"neighbours_Å": "4 Al at 2.77, 4 Al at 2.78, 4 Al at 2.79", "off_its_site_Å": 0.02, "Bader_charge": -0.36, "moment_μB": 3.29}, "other_orders_of_the_moments": [{"moments_μB": [3.3, -3.3], "eV_above": 0.022}]}}, {"distance_Å": 4.87, "binding_energy_eV": {"r²SCAN": 0.051, "PBEsol": 0.073, "RPBE": 0.059}, "of_which_the_corrections_eV": {"for_images": 0.004, "r²SCAN's_to_the_densest_mesh": 0.086}, "r²SCAN": {"their_sites'_distance_Å": 4.88, "shared_neighbours": 2, "host's_largest_move_Å": 0.05, "first Mn": {"neighbours_Å": "5 Al at 2.77, 5 Al at 2.78, 2 Al at 2.79", "off_its_site_Å": 0.01, "Bader_charge": -0.36, "moment_μB": 3.28}, "second Mn": {"neighbours_Å": "5 Al at 2.77, 5 Al at 2.78, 2 Al at 2.79", "off_its_site_Å": 0.01, "Bader_charge": -0.36, "moment_μB": -3.28}, "other_orders_of_the_moments": [{"moments_μB": [3.27, 3.27], "eV_above": 0.05}]}}], "greatest_binding_energy_of_these_eV": {"r²SCAN": 0.051, "PBEsol": 0.073, "RPBE": 0.059}, "the_methods'_agreement": {"the_closest_form": "repels in r²SCAN; is within 0.02 eV of no binding in PBEsol and RPBE", "each_method's_lowest_form": "attracts in r²SCAN, PBEsol and RPBE", "methods_that_prefer_another_form_than_r²SCAN's_by_over_0.02_eV": "none"}, "pairing_constant": {"about": "The number of pairs over the product of the lone guests' numbers, all three counted per host atom, in a dilute solution at equilibrium. It's summed over the listed forms that bind, each by its number of orientations, and has no vibrational or magnetic entropy, so it's good only to an order of magnitude at best. It's less sure where a lone guest rattles on its site, as F does in Cu, whose 24 orientations could as well count as one. The guests may not move fast enough to reach it.", "log10_at_100_°C": {"r²SCAN": 1.8, "PBEsol": 2.1, "RPBE": 1.9}, "log10_at_400_°C": {"r²SCAN": 1.5, "PBEsol": 1.7, "RPBE": 1.6}}, "atoms_near_r²SCAN's_lowest_pair_Å": "Mn 0.00 0.00 0.00; Mn 3.96 2.00 -2.00; Al 1.96 0.01 1.95; Al 1.96 -1.95 -0.01; Al 2.00 1.99 -3.95; Al 2.00 3.95 -1.99; Al -0.01 1.96 1.95; Al 3.97 3.95 -0.04; Al 3.97 0.04 -3.95; Al -0.01 -1.95 -1.96; Al 3.99 0.04 -0.04; Al -0.03 1.96 -1.96; Al -0.01 -1.96 1.96; Al 3.97 3.96 -3.96; Al -1.97 1.96 0.00; Al -1.97 0.00 1.96; Al 5.93 2.00 -0.04; Al -1.97 -1.96 0.00; Al -1.97 0.00 -1.96; Al 5.93 2.00 -3.96; Al 5.93 0.04 -2.00; Al 5.93 3.96 -2.00; Al 1.98 1.96 -0.03; Al 1.98 0.03 -1.96", "doubts": ["Some of these results are doubtful; see the notes after them."], "notes_on_the_results": {"doubts": ["At 2.86, 3.96 and 4.87 Å, the correction to the densest mesh is over half the size of r²SCAN's binding energy, and a denser one could change it again. The methods share that mesh, so their agreement doesn't test it."]}, "run_times": ["a reference's energy against its size, by r²SCAN in VASP (1 atoms): 53 s on 32 vCPUs (AMD EPYC).", "a reference's energy against its size, by PBEsol in VASP (1 atoms): 31 s on 32 vCPUs (AMD EPYC).", "a reference's energy against its size, by RPBE in VASP (1 atoms): 35 s on 32 vCPUs (AMD EPYC).", "a relaxation by r²SCAN at the quick settings, in VASP, 8 runs (108 atoms): 159 to 2,783 s each on 32 vCPUs (AMD EPYC, Intel Xeon).", "the strained host, for its stiffness, by r²SCAN in VASP, 6 runs (1 atoms): 191 to 357 s each on 32 vCPUs (AMD EPYC).", "tests of the perfect cell for a distortion and a moment, by r²SCAN in VASP (108 atoms): 1,274 s on 32 vCPUs (AMD EPYC).", "a single point by r²SCAN at the final settings, and on a denser mesh with its density held, in VASP, 8 runs (108 atoms): 984 to 7,610 s each on 32 vCPUs (AMD EPYC, Intel Xeon).", "a search with the learned potential PET-MAD, 2 runs: 69 to 70 s each on 8 vCPUs (AMD EPYC, Intel Xeon).", "a single point by PBEsol at the final settings, in VASP, 5 runs (108 atoms): 220 to 9,377 s each on 32 vCPUs (AMD EPYC, Intel Xeon).", "a single point by RPBE at the final settings, in VASP, 5 runs (108 atoms): 363 to 10,779 s each on 32 vCPUs (AMD EPYC, Intel Xeon)."]}